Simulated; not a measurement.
{"material": "amorphous SiO₂/largely crystalline HfO₂ with an oxide layer of 75% Ti and 25% Nb", "family": "dipole layers between amorphous silica and largely crystalline hafnia", "design": {"dopant": "Ti", "codopant": "Nb", "share": 25}, "added_cations_1e14_per_cm2": {"Nb": 1.81, "Ti": 5.44}, "method": "Learned potentials made this structure. NEP89 quenched the two films, and PET-MAD relaxed them, and then, with every mass set to 25 u, melted the middle of the stack at 5000 K, held it at 3200 K for 4.5 ps, cooled it to 1400 K in 9 ps and then to 100 K, and relaxed it. r²SCAN at 500 eV (PAW, Γ point, dipole correction) then relaxed it for up to 12 steps, towards 0.12 eV/Å. Atoms tagged 0 stayed where the potentials put them, and those tagged 2 moved as one body. The undoped stacks' and crystalline oxides' values were calculated beforehand in the DFT code, with the same PAW files. A threshold shift is the vacuum step of a blank, which is the same stack with a layer of HfO₂, less this stack's.", "check_against_measurements": "This method missed its check: for six elements, differences between mean shifts were 0.32 V off, where 0.25 was allowed and predicting no change gives 0.44. That supports a large change's direction, and not its size. The other quantities are unchecked. No measured shift was compared for Nb. Measured with Ti alone, in other stacks: about +0.25 V for 1 nm of its oxide (Maeng et al., Applied Physics Letters 96, 082905, 2010).", "limits": "There is no silicon channel, gate metal or fixed charge, and the layer was put at the interface by hand. The potentials have no explicit long-range electrostatics. PET-MAD's energies favour large dipoles more than r²SCAN's do, so it probably exaggerates differences between layers. The slab's free faces can set its gap. The melt's height is fixed by an assumed volume for each oxide, which the added thickness mostly repeats.", "note": "This is one small glass. Its step scatters from glass to glass by 0.6 to 1.2 V, depending on the layer, so only the mean of many is a prediction. A state's shares are as the DFT code divides it among the atoms, and another division would give other shares.", "zero_of_the_shifts": "The blank only adds HfO₂ to HfO₂, which should shift nothing, yet its vacuum step lies 0.26 ± 0.05 V from that of the stack with no layer, for an unknown cause. So the zero of these shifts is unsure by about that much, and those from the blank were mostly more negative than the measured ones. This layer's mean shift is negative from the blank and positive from the stack with no layer, so the calculation doesn't show which way it moves a threshold.", "threshold_shift_of_all_cells_V": {"mean": -0.107, "standard_error": 0.066, "cells": 125, "mean_from_the_stack_with_no_layer": 0.155}, "r2SCAN": {"vacuum_step_hafnia_less_silica_eV": -0.212, "slab_gap_eV": 2.445, "highest_filled_state_shares": {"O": 0.95, "Si": 0.0, "Hf": 0.05, "Ti": 0.0, "Nb": 0.0}, "lowest_empty_state_shares": {"O": 0.22, "Si": 0.0, "Hf": 0.03, "Ti": 0.73, "Nb": 0.01}, "threshold_shift_V": -1.613, "largest_force_left_eV_per_angstrom": 0.08, "dopants": {"Nb": {"effective_coordination_number": 4.83, "oxygen_bond_angstrom": 1.928, "share_of_its_oxygens_on_Si": 0.11, "share_of_its_oxygens_on_Hf": 0.67}, "Ti": {"effective_coordination_number": 4.68, "oxygen_bond_angstrom": 1.883, "share_of_its_oxygens_on_Si": 0.14, "share_of_its_oxygens_on_Hf": 0.73}}, "Si_O_Si_bridges": 46, "oxygens_on_one_Si": 4, "O_O_bonds": 0}, "structure_from_the_learned_potentials": {"cell_angstrom": [10.5, 10.5, 29.0], "elements": "O Si O O O O O O Si Si O O O Si O O O Si O O Si O O O Si Si O Si Si Si Si O O O O O O Si Si O Si O Si O O O O O Si Si O O O Si O O O Si O O Si O Si O O Si Si O O O O O Hf O O O Hf O O O O O O O O O Hf O Hf O O O O O O O Hf O O O O O Hf O Hf O O O Hf O Hf Hf Hf O O O Hf O Hf Hf O O O Hf Hf O Hf O Hf O O Hf O O O Hf O Hf Hf Hf O Hf O O O O O O O Ti O O O O O Ti O Ti O Nb Ti Ti Ti Nb O O O O O", "tags": "1100001100011111010100011011000110001000100101011100010010010101011010002121112222112222121221221112211112122222121211112112212221221111121221111111111111111111111111111", "positions_angstrom": [[0.523, 4.07, 12.068], [0.751, 1.137, 9.203], [7.84, 9.416, 5.639], [8.157, 5.403, 7.428], [1.144, 0.239, 5.886], [3.814, 4.537, 5.626], [7.125, 9.214, 10.429], [6.774, 1.007, 9.659], [5.002, 1.686, 6.161], [2.759, 5.348, 6.589], [5.724, 2.92, 5.415], [4.688, 1.322, 11.982], [4.661, 9.975, 10.079], [4.429, 10.225, 11.685], [6.545, 6.006, 12.537], [4.097, 6.551, 12.393], [7.448, 3.324, 8.936], [9.745, 4.986, 11.426], [1.737, 1.59, 8.008], [2.949, 9.868, 12.203], [8.158, 5.497, 5.8], [0.932, 2.723, 5.688], [3.029, 6.828, 6.007], [9.391, 4.894, 9.835], [9.812, 8.128, 11.674], [9.995, 9.21, 8.691], [9.783, 8.49, 10.105], [1.171, 2.666, 11.513], [6.322, 9.556, 6.205], [4.019, 7.942, 6.623], [8.679, 4.283, 8.478], [5.218, 5.746, 10.052], [10.117, 6.536, 11.825], [1.177, 5.092, 6.488], [6.14, 9.698, 7.823], [0.122, 8.522, 5.643], [5.242, 1.622, 14.928], [4.744, 5.787, 8.485], [5.435, 4.437, 5.87], [9.903, 0.354, 8.741], [5.232, 5.584, 11.703], [5.652, 0.36, 5.544], [0.051, 3.935, 6.265], [4.89, 4.045, 12.142], [9.838, 3.474, 7.66], [4.983, 2.943, 9.897], [8.956, 8.503, 7.679], [1.491, 0.078, 10.21], [1.443, 10.326, 11.819], [6.185, 2.354, 9.024], [4.578, 7.365, 8.059], [5.369, 8.294, 5.791], [9.338, 4.465, 5.312], [7.148, 9.409, 12.059], [8.583, 6.984, 5.4], [2.973, 9.179, 6.532], [0.374, 2.416, 10.121], [1.333, 9.26, 6.489], [5.412, 1.902, 7.706], [2.722, 2.91, 11.194], [9.041, 8.372, 6.057], [5.538, 9.287, 12.462], [1.845, 1.586, 6.388], [1.901, 5.969, 14.058], [5.596, 4.886, 7.432], [4.314, 2.771, 11.344], [6.155, 10.037, 9.404], [3.397, 1.702, 5.978], [0.437, 9.139, 12.29], [3.217, 5.222, 8.171], [0.969, 8.95, 8.046], [6.674, 5.241, 5.171], [6.421, 7.778, 23.403], [7.97, 8.197, 17.522], [10.377, 6.04, 23.776], [0.053, 4.754, 18.541], [9.792, 0.866, 19.419], [8.078, 1.699, 15.344], [2.319, 9.536, 23.823], [5.124, 9.527, 23.772], [2.638, 4.28, 21.999], [10.418, 4.292, 21.813], [9.284, 9.565, 20.225], [4.664, 6.902, 16.039], [2.32, 6.03, 23.817], [7.894, 0.782, 22.012], [6.42, 0.779, 23.399], [7.566, 9.532, 23.829], [8.626, 4.17, 19.191], [10.424, 0.783, 21.816], [7.882, 4.634, 17.35], [10.37, 2.543, 23.767], [2.644, 0.781, 22.008], [1.305, 1.495, 19.16], [5.174, 7.773, 21.814], [7.896, 7.786, 22.018], [3.985, 2.965, 15.628], [3.327, 8.364, 14.743], [9.633, 4.777, 14.693], [5.167, 4.278, 21.806], [2.314, 2.535, 23.818], [2.605, 4.405, 18.735], [3.188, 0.608, 18.759], [5.259, 0.72, 18.368], [1.176, 3.081, 17.81], [10.426, 7.797, 21.823], [9.518, 2.562, 17.942], [7.89, 4.287, 22.006], [3.758, 6.03, 22.29], [7.561, 2.532, 23.818], [9.008, 6.036, 22.302], [1.17, 4.284, 23.396], [1.541, 6.116, 18.052], [5.173, 0.774, 21.811], [3.133, 7.3, 18.388], [5.123, 6.023, 23.768], [4.785, 7.748, 19.556], [7.487, 0.232, 12.956], [8.679, 7.872, 19.434], [5.999, 5.419, 16.496], [5.119, 2.531, 23.765], [6.688, 8.673, 19.518], [7.632, 0.568, 18.822], [1.176, 7.786, 23.406], [1.17, 0.784, 23.401], [4.152, 2.334, 19.993], [3.759, 9.531, 22.295], [7.566, 6.029, 23.827], [9.004, 2.536, 22.293], [4.032, 6.017, 20.289], [10.376, 9.544, 23.787], [3.754, 2.532, 22.288], [4.967, 3.851, 17.217], [2.421, 3.144, 14.258], [8.842, 2.458, 20.27], [8.84, 3.344, 16.068], [5.701, 6.052, 18.431], [6.416, 4.28, 23.394], [6.193, 1.555, 19.956], [9.012, 9.536, 22.307], [2.644, 7.783, 22.011], [4.605, 4.364, 19.302], [1.669, 7.42, 16.463], [8.643, 6.012, 20.092], [0.037, 7.634, 18.427], [4.96, 8.861, 17.671], [8.532, 4.446, 12.308], [6.557, 3.428, 19.488], [1.778, 4.795, 16.423], [3.4, 8.259, 16.677], [2.335, 9.774, 17.368], [4.477, 4.856, 14.869], [0.331, 2.878, 15.879], [3.754, 9.575, 20.054], [7.494, 6.741, 15.105], [6.566, 9.755, 17.935], [8.373, 8.377, 12.449], [0.507, 8.918, 17.077], [7.081, 4.173, 14.931], [1.079, 4.346, 14.708], [6.805, 0.754, 14.621], [8.154, 8.324, 15.735], [7.785, 5.307, 13.764], [3.655, 6.583, 14.242], [10.152, 10.304, 17.748], [1.017, 1.303, 12.421], [9.882, 8.658, 15.568], [2.9, 2.068, 17.112], [6.922, 9.789, 15.823]]}, "structure_after_r2SCAN": {"cell_angstrom": [10.5, 10.5, 29.0], "elements": "O Si O O O O O O Si Si O O O Si O O O Si O O Si O O O Si Si O Si Si Si Si O O O O O O Si Si O Si O Si O O O O O Si Si O O O Si O O O Si O O Si O Si O O Si Si O O O O O Hf O O O Hf O O O O O O O O O Hf O Hf O O O O O O O Hf O O O O O Hf O Hf O O O Hf O Hf Hf Hf O O O Hf O Hf Hf O O O Hf Hf O Hf O Hf O O Hf O O O Hf O Hf Hf Hf O Hf O O O O O O O Ti O O O O O Ti O Ti O Nb Ti Ti Ti Nb O O O O O", "tags": "1100001100011111010100011011000110001000100101011100010010010101011010002121112222112222121221221112211112122222121211112112212221221111121221111111111111111111111111111", "positions_angstrom": [[0.444, 4.097, 12.051], [0.741, 1.153, 9.203], [7.84, 9.416, 5.639], [8.157, 5.403, 7.428], [1.144, 0.239, 5.886], [3.814, 4.537, 5.626], [7.102, 9.198, 10.383], [6.771, 1.018, 9.655], [5.002, 1.686, 6.161], [2.759, 5.348, 6.589], [5.724, 2.92, 5.415], [4.671, 1.4, 11.954], [4.645, 10.03, 10.054], [4.424, 10.301, 11.658], [6.516, 6.198, 12.377], [4.034, 6.683, 12.202], [7.448, 3.324, 8.936], [9.666, 5.013, 11.39], [1.737, 1.59, 8.008], [2.95, 9.943, 12.164], [8.158, 5.497, 5.8], [0.932, 2.723, 5.688], [3.029, 6.828, 6.007], [9.406, 4.935, 9.789], [9.796, 8.168, 11.678], [9.995, 9.21, 8.691], [9.775, 8.506, 10.106], [1.156, 2.707, 11.504], [6.322, 9.556, 6.205], [4.019, 7.942, 6.623], [8.679, 4.283, 8.478], [5.253, 5.75, 10.005], [10.02, 6.561, 11.821], [1.177, 5.092, 6.488], [6.14, 9.698, 7.823], [0.122, 8.522, 5.643], [5.19, 1.881, 14.742], [4.744, 5.787, 8.485], [5.435, 4.437, 5.87], [9.903, 0.354, 8.741], [5.194, 5.681, 11.643], [5.652, 0.36, 5.544], [0.051, 3.935, 6.265], [4.869, 4.14, 12.098], [9.838, 3.474, 7.66], [4.969, 2.977, 9.872], [8.956, 8.503, 7.679], [1.48, 0.096, 10.199], [1.436, 10.362, 11.808], [6.177, 2.365, 9.026], [4.578, 7.365, 8.059], [5.369, 8.294, 5.791], [9.338, 4.465, 5.312], [7.144, 9.496, 11.994], [8.583, 6.984, 5.4], [2.973, 9.179, 6.532], [0.365, 2.437, 10.109], [1.333, 9.26, 6.489], [5.412, 1.902, 7.706], [2.697, 2.982, 11.161], [9.041, 8.372, 6.057], [5.543, 9.38, 12.44], [1.845, 1.586, 6.388], [1.774, 6.164, 13.787], [5.596, 4.886, 7.432], [4.294, 2.852, 11.32], [6.14, 10.055, 9.391], [3.397, 1.702, 5.978], [0.45, 9.155, 12.274], [3.217, 5.222, 8.171], [0.969, 8.95, 8.046], [6.674, 5.241, 5.171], [6.18, 8.092, 23.093], [7.821, 8.467, 17.247], [10.136, 6.354, 23.466], [-0.115, 5.051, 18.204], [9.617, 1.164, 19.125], [8.034, 1.942, 15.066], [2.078, 9.85, 23.513], [4.883, 9.841, 23.462], [2.397, 4.594, 21.689], [10.177, 4.606, 21.503], [9.067, 9.884, 19.922], [4.501, 7.166, 15.799], [2.079, 6.344, 23.507], [7.653, 1.096, 21.702], [6.179, 1.093, 23.089], [7.325, 9.846, 23.519], [8.465, 4.478, 18.939], [10.184, 1.097, 21.506], [7.737, 4.901, 17.104], [10.129, 2.857, 23.457], [2.403, 1.095, 21.698], [1.144, 1.78, 18.89], [4.934, 8.087, 21.504], [7.655, 8.1, 21.708], [3.905, 3.217, 15.415], [3.183, 8.599, 14.465], [9.518, 5.032, 14.498], [4.926, 4.592, 21.497], [2.073, 2.849, 23.508], [2.442, 4.693, 18.461], [3.02, 0.9, 18.495], [5.09, 1.007, 18.102], [1.054, 3.366, 17.563], [10.185, 8.111, 21.513], [9.379, 2.84, 17.689], [7.649, 4.601, 21.696], [3.517, 6.344, 21.98], [7.32, 2.846, 23.508], [8.767, 6.35, 21.992], [0.929, 4.598, 23.086], [1.383, 6.402, 17.747], [4.932, 1.088, 21.502], [2.987, 7.592, 18.072], [4.882, 6.337, 23.458], [4.615, 8.046, 19.268], [7.484, 0.396, 12.742], [8.547, 8.174, 19.138], [5.874, 5.71, 16.278], [4.878, 2.845, 23.455], [6.524, 8.976, 19.222], [7.457, 0.892, 18.504], [0.935, 8.1, 23.096], [0.93, 1.098, 23.091], [3.967, 2.63, 19.694], [3.518, 9.845, 21.985], [7.325, 6.343, 23.517], [8.763, 2.85, 21.983], [3.816, 6.334, 19.986], [10.135, 9.858, 23.477], [3.513, 2.846, 21.978], [4.829, 4.132, 16.991], [2.341, 3.345, 14.039], [8.63, 2.74, 19.969], [8.726, 3.592, 15.854], [5.558, 6.349, 18.187], [6.175, 4.594, 23.085], [6.032, 1.854, 19.676], [8.771, 9.85, 21.997], [2.404, 8.097, 21.701], [4.441, 4.663, 19.06], [1.508, 7.693, 16.157], [8.468, 6.32, 19.8], [-0.099, 7.938, 18.146], [4.798, 9.176, 17.366], [8.405, 4.466, 12.184], [6.382, 3.723, 19.215], [1.674, 5.053, 16.146], [3.237, 8.552, 16.403], [2.166, 10.055, 17.089], [4.37, 5.109, 14.649], [0.217, 3.123, 15.633], [3.552, 9.858, 19.756], [7.341, 6.94, 14.937], [6.398, 10.05, 17.652], [8.367, 8.486, 12.45], [0.356, 9.211, 16.786], [6.953, 4.378, 14.726], [0.982, 4.541, 14.451], [6.742, 1.012, 14.368], [8.001, 8.569, 15.467], [7.726, 5.49, 13.614], [3.514, 6.811, 14.033], [9.991, 10.584, 17.459], [1.006, 1.339, 12.401], [9.72, 8.899, 15.288], [2.762, 2.34, 16.852], [6.799, 10.06, 15.556]]}, "run_times": ["melt and quench of 2 cells with the learned potential PET-MAD, 64 runs (169 atoms): 2,472 to 5,498 s each on 4 vCPUs (AMD EPYC, Intel Xeon).", "r²SCAN relaxation, 127 runs (169 atoms): 113 to 826 s each on 16 vCPUs (AMD EPYC, Intel Xeon).", "HSE06 single point, 4 runs (169 atoms): 507 to 950 s each on 16 vCPUs (AMD EPYC, Intel Xeon)."]}